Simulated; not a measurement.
{"formula": "Y3Ru2Ge3", "space_group": "Cmcm", "property": "Bader charges", "method": {"name": "r²SCAN, with Bader's analysis of the density", "program": "our DFT code", "known_error": "In our tests on over 100 crystals, our DFT code's and VASP's mean charges of an element differed by 0.01 e in the median, and by about 0.3 e at most, in perchlorates, where our DFT code's match a calculation with all the electrons."}, "notes": ["Sites are numbered by element in the order of the structure's list, and are given only where an element's atoms differ by 0.05 e or more.", "A Bader charge is not an oxidation state: in a salt it's usually smaller, and in an alloy it also counts how the atoms share the space.", "Our own script averages the atoms' charges, and gives any maximum of the density on a bond between two like atoms of a non-metal or metalloid to those atoms.", "Electrons between the atoms, as in an electride, count as an atom's unless the density has a maximum there."], "values": {"mean_charges_e": {"Y": 1.64, "Ru": -1.06, "Ge": -0.93}, "charges_of_unlike_sites_e": {"Ge1": -1.59, "Ge2": -0.6}, "mean_basin_volumes_Å3": {"Y": 16.1, "Ru": 22.5, "Ge": 22.5}}, "structure": {"cell": {"a": 4.248, "b": 10.845, "c": 13.95}, "sites": [["Y", "4c", 0, 0.1457, 0.25], ["Y", "8f", 0, 0.4208, 0.1125], ["Ru", "8f", 0, 0.2863, 0.5819], ["Ge", "4c", 0, 0.8345, 0.25], ["Ge", "8f", 0, 0.1181, 0.0406]], "relaxed_in": "r²SCAN", "starting_structure": "a calculated one from the Open Quantum Materials Database"}, "ground_state": {"method": "r²SCAN", "program": "our DFT code", "energy_above_hull_meV_per_atom": 5, "magnetic_order": "none"}, "run_times": {"this_property": ["Our DFT code, r²SCAN single point with Bader charges (16 atoms, 288 k-points): 11 s on 16 vCPUs (AMD EPYC)."]}}